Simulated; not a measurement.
{"formula": "SrSbAs", "space_group": "P2_1/m", "property": "optical response and colour of a metal", "method": {"name": "r²SCAN+rVV10", "program": "dft", "known_error": "In our tests on 21 metals, its reflectance near 633 nm missed the measured one by 4 percentage points in the median, but by 19 to 28 in copper, TiN and AuAl₂, and in an earlier test by 38 in VN."}, "notes": ["The spectrum is that of independent particles, without local fields or spin–orbit coupling. The free electrons' damping isn't calculated, but taken as 0.1 eV. The transitions between bands are smeared by 0.1 eV, and their lifetimes, which would smooth peaks and dips, are left out.", "A reflectance is a flat surface's at normal incidence, and the colour is that of its mirror reflection in daylight. They and ε are means over polarisations. The film is free-standing and has that mean ε, and the sunlight is AM1.5G. The sphere is far smaller than the wavelength, and a value for a range is a mean over photon energy. The dip is the lowest clear local minimum from 390 to 750 nm, and its place is only rough."], "values": {"unscreened_plasma_energy_of_free_electrons_eV": null, "polarisation_of_plasmon_and_onset": "none, as they are those of the mean ε", "lowest_plasmon_eV": null, "interband_onset_eV": null, "reflectance_percent": {"450 nm": 34, "550 nm": 31, "633 nm": 46, "650 nm": 48}, "permittivity_at_633_nm": {"ε1": 4.9, "ε2": 6.5}, "dip_in_reflectance": {"wavelength_nm": 520, "reflectance_percent": 29}, "interband_ε2": {"0.5 eV": 23, "0.75 eV": 21, "1 eV": 19, "1.25 eV": 30, "1.5 eV": 12, "2 eV": 6.7, "3 eV": 10, "5 eV": 8.2}, "colour_CIELAB": {"L*": 65, "a*": 13, "b*": 1, "C*": 13}, "sunlight_absorbed_by_an_opaque_piece_percent": 54, "daylight_through_a_10_nm_film_percent": 48, "width_of_hyperbolic_range_eV": 0.09, "absorption_of_a_small_sphere_in_water_um2_per_um3": {"400 to 700 nm": 19, "700 to 1350 nm": 5.1}, "mean_interband_ε2_from_800_to_2500_nm": 22}, "structure": {"cell": {"a": 4.551, "b": 4.472, "c": 8.988, "beta": 92.85}, "sites": [["Sr", "2e", 0.2401, 0.25, 0.3316], ["Sb", "2e", 0.2887, 0.25, 0.9614], ["As", "2e", 0.2621, 0.25, 0.6758]], "relaxed_in": "r²SCAN+rVV10", "starting_structure": "a calculated one from the Alexandria database"}, "ground_state": {"method": "r²SCAN+rVV10", "program": "dft", "energy_above_hull_meV_per_atom": 18, "magnetic_order": "none"}, "notes_on_the_results": {"notes": ["In this method it is a semimetal, whose few free carriers depend on how the Fermi level is smeared. Their plasma energy comes out about 0.8 eV (1.2 along b, 0.6 along a and 0.2 along c), which is too rough to count as a value, and the plasmon gets none either.", "Up to 8 eV, the mean ε₂ of the transitions between bands has local peaks of 23 at 0.6 eV, 32 at 1.2 eV, 11 at 2.8 eV and 12 at 4.1 eV. It is already over 1 at 0.3 eV, the lowest energy that is looked at, so no onset is given.", "At 633 nm, by axis, ε is −2.9 + 6.1i perpendicular to the bc plane, −2.9 + 5.1i along b and 21 + 8.4i along c. Depending on the polarisation, the reflectance runs from 43 to 48%, a contrast of 5 points.", "Between 0.5 and 5 eV, a small sphere of it in water absorbs with its most prominent peak at 2.03 eV, where its cross-section for each volume is 27 μm² per μm³ and ε is −2.0 + 4.8i for the polarisation that absorbs most. By 5 eV that cross-section has risen further, to 50. The sphere's plasmon needs ε₁ near −3.5 and a small ε₂.", "From 1.50 eV to 1.59 eV the crystal is hyperbolic: ε₁ is negative for one polarisation and positive for another, and in both larger in size than ε₂. The loss matters least at 1.52 eV, where ε is −12 + 12i along b and 17 + 5.7i along c. Its lower end is set by the negative ε₁, and just beyond it ε is −13 + 13i along b. Its upper end is set by the negative ε₁, and just beyond it ε is −9.5 + 9.5i along b.", "The remaining notes are on the crystal's structure and ground state.", "The crystal lies 18 meV per atom above another structure of this formula, one from Alexandria in space group P2_1/m too but with its atoms arranged differently."]}, "run_times": {"this_property": ["r²SCAN+rVV10 single point with independent-particle optics (6 atoms, 180 k-points, 90-point k-mesh for the optics, 100 bands, k·p interpolation between the k-points): 51 s on 4 vCPUs (AMD EPYC)."]}}